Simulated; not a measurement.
{"reaction": "Ti(NHMe)4 → TiH(NHMe)3 + HN=CH2", "what": "β-Hydride elimination from NHMe in tetrakis(methylamido)titanium, in the gas", "ligands": {"NHMe": "methylamido"}, "about": "Each species is calculated as one uncharged molecule in vacuum, in its lowest form found, whatever its form in a real solid, liquid or vapour. Molecules are chosen to fill series, and some have never been made.", "series": ["β-Hydride elimination from NHMe in M(NHMe)4, in the gas", "β-Hydride elimination from X in TiX4, in the gas", "β-Hydride elimination from NHMe in Ti(NHMe)Z3, in the gas"], "method": {"program": "The DFT code, in Gaussian basis sets, with all electrons and scalar relativity (X2C).", "structures": "Shapes, conformers and spins were searched with the learned potential OrbMol-v2. The lowest few of each spin were then relaxed in PBE0-D3(BJ), which also gave the harmonic vibrations. That used x2c-TZVPPall on C and H, and the energies' basis on other atoms.", "energies": "Single points on those structures, each with a search for lower electronic states, in x2c-TZVPPall (quadruple zeta from K on) with added diffuse functions, and with no counterpoise correction. Open shells are unrestricted, and so is a singlet where that lowers it. Each species has the spin that is lowest in ωB97M-V, which is the main method. ωB97M(2) is a double hybrid.", "CCSD(T)": "On restricted Hartree–Fock orbitals, in x2c-TZVPPall, plus MP2's change on going to x2c-QZVPPall with added diffuse functions. Hf to Hg instead have cc-pwCVTZ-PP and cc-pwCVQZ-PP, with core potentials. The valence is correlated, with any shells just under it, and the rest is frozen. It isn't extrapolated to a complete basis.", "thermal_terms": "An ideal gas at 1 bar, of rigid rotors with PBE0-D3(BJ)'s unscaled harmonic vibrations. The entropy of modes under about 100 cm⁻¹ is damped by Grimme's formula. Only one conformer counts, so entropies and free energies of floppy molecules are rough. All the methods share these terms, and the spin–orbit shift.", "charges_and_bond_orders": "Intrinsic charges and spin populations come from the DFT code's own form of intrinsic atomic orbitals, and bond orders are Wiberg–Mayer indices in similar orbitals.", "spin_orbit_coupling": "Only degenerate radicals' first-order lowering is counted, from their PBE0 orbitals, or for a free atom from the DFT code's built-in PBE atom."}, "check_against_measurements": "This kind of step is unchecked, as the check had no such case. On 16 measured enthalpies of reductive elimination (of H2, CH4, SiH4 or a halogen, mostly from groups 13 and 14), ωB97M-V is off by a mean of 11 kJ/mol (3.7%), and passes the marks that were set beforehand.", "check_of_the_search": "Of 139 random reactions that were searched again, with 2.5 times the effort and other random starts, 0 of 263 species and 2 of 32 saddles came out over 4 kJ/mol lower. The largest fall in a barrier was 41 kJ/mol (13%). The reaction enthalpies moved by a mean of 0.1 kJ/mol (0.04%). That leaves out 1 whose repeat hadn't ended.", "products_less_reactants": {"enthalpy_at_298_K_kJ_per_mol": {"ωB97M-V": 195.9, "PBE0-D3(BJ)": 213.5, "r²SCAN-D4": 211.3, "ωB97M(2)": 202.3, "CCSD(T)": 201.4}, "agreement": "The 5 values agree on its sign. They span 18 kJ/mol, or 9% of ωB97M-V's.", "its_parts_kJ_per_mol": {"ωB97M-V electronic energy": 214.0, "spin–orbit shift": 0.0, "PBE0-D3(BJ) zero-point energy": -19.1, "heating to 298 K": 1.0}, "PBE0-D3(BJ)_entropy_at_298_K_J_per_mol_K": 159, "ωB97M-V_Gibbs_energy_at_1_bar_kJ_per_mol": {"298 K": 148, "500 K": 115, "700 K": 81}, "D3(BJ)_dispersion's_part_of_PBE0's_value_kJ_per_mol": 11.8}, "barrier": {"path": "One step, in the reactant's spin, in which a hydrogen moves from the ligand's β carbon to the centre, through a four-membered ring. No other mechanism was searched, and one may be faster.", "search": "It's the lowest found in 40 tries with the learned potential OrbMol-v2, refined in ωB97M-V. Only the potential's own saddle, which lies close by, was followed downhill to both sides.", "check_against_measurements": "This reaction counts as unchecked, as the check had too few cases like it. A check on 9 measured activation energies (of β-hydride elimination from alkyls of B, Al and Ga, and of the decay of SiH4, Si2H6 and GeH4) missed its marks, as only 5 gave a saddle in PBE0. With ωB97M-V added for such saddles, 9 of the same cases give one, and ωB97M-V is off by a mean of 10 kJ/mol (6.3%), and most on Si2H6, whose saddle lies under its products. Its changes between like molecules are 83% off, and too few are clear for a verdict.", "notes": ["PBE0-D3(BJ) gave no saddle here that could be followed down to both sides, so for this barrier the structures and vibrations of the saddle and the reactants are ωB97M-V's.", "In enthalpy the saddle lies below the separate products, so parting those takes more than this barrier."], "from_the_separate_reactants_to_the_saddle_without_tunnelling": {"enthalpy_at_298_K_kJ_per_mol": {"ωB97M-V": 182.6, "PBE0-D3(BJ)": 189.0, "r²SCAN-D4": 179.7, "ωB97M(2)": 182.2, "CCSD(T)": 180.4}, "agreement": "The 5 values agree on its sign. They span 9 kJ/mol, or 5% of ωB97M-V's.", "its_parts_kJ_per_mol": {"ωB97M-V electronic energy": 195.8, "spin–orbit shift": 0.0, "ωB97M-V zero-point energy": -9.9, "heating to 298 K": -3.3}, "ωB97M-V_entropy_at_298_K_J_per_mol_K": -26, "ωB97M-V_Gibbs_energy_at_1_bar_kJ_per_mol": {"298 K": 191, "500 K": 194, "700 K": 198}, "D3(BJ)_dispersion's_part_of_PBE0's_value_kJ_per_mol": -2.0}, "saddle_in_ωB97M-V_with_PBE0's_charges_and_orders": {"imaginary_wavenumber_cm⁻¹": 180, "breaking": [{"bond": "C–H", "length_Å": 1.943, "order": 0.21}, {"bond": "Ti–N", "length_Å": 2.354, "order": 0.26}], "forming": [{"bond": "Ti–H", "length_Å": 1.774, "order": 0.55}], "moving_hydrogen's_intrinsic_charge_e": -0.3, "centre's_intrinsic_charge_e": 1.29, "atoms_Å": "Ti 0.000 0.000 0.000; C -2.077 1.356 -0.801; N -2.223 0.709 0.310; H -0.162 1.359 -1.129; H -2.051 2.441 -0.873; H -2.183 0.818 -1.735; H -2.185 1.347 1.101; C 2.279 -0.467 -1.952; N 1.763 -0.325 -0.601; H 2.913 0.373 -2.245; H 2.859 -1.387 -2.071; H 1.450 -0.511 -2.658; H 2.507 -0.332 0.085; C -0.385 -2.859 -1.051; N -0.874 -1.604 -0.507; H -0.874 -3.115 -1.996; H -0.541 -3.693 -0.361; H 0.685 -2.785 -1.239; H -1.865 -1.636 -0.302; C -0.474 0.183 3.053; N 0.230 0.495 1.821; H -0.786 1.084 3.590; H 0.131 -0.417 3.737; H -1.370 -0.393 2.822; H 1.056 1.058 1.994"}}, "rates": {"method": "Transition-state theory for this one path, with no tunnelling or recrossing. It's capped where the step or its reverse would outrun the collisions of hard spheres 5 Å across. It's the forward rate alone, in the high-pressure limit, so a small molecule at a reactor's pressure can be far slower, and a surface far faster. The rates aren't checked against measurements, and an error of 10 kJ/mol changes one 8-fold at 300 °C. The methods share their entropies, whose error can be tenfold too, and isn't in the spread.", "200 °C": {"log10_of_the_rate_per_s": {"ωB97M-V": -8.4, "PBE0-D3(BJ)": -9.1, "r²SCAN-D4": -8.1, "ωB97M(2)": -8.4, "CCSD(T)": -8.2}, "spread_across_methods_in_powers_of_ten": 1.0, "in_ωB97M-V": {"set_by": "the saddle", "ΔH_kJ_per_mol": 182, "log10_of_the_prefactor_of_exp(−ΔH/RT)_per_s": 11.6}}, "300 °C": {"log10_of_the_rate_per_s": {"ωB97M-V": -4.8, "PBE0-D3(BJ)": -5.3, "r²SCAN-D4": -4.5, "ωB97M(2)": -4.7, "CCSD(T)": -4.6}, "spread_across_methods_in_powers_of_ten": 0.8, "in_ωB97M-V": {"set_by": "the saddle", "ΔH_kJ_per_mol": 181, "log10_of_the_prefactor_of_exp(−ΔH/RT)_per_s": 11.8}}, "400 °C": {"log10_of_the_rate_per_s": {"ωB97M-V": -2.2, "PBE0-D3(BJ)": -2.7, "r²SCAN-D4": -2.0, "ωB97M(2)": -2.1, "CCSD(T)": -2.0}, "spread_across_methods_in_powers_of_ten": 0.7, "in_ωB97M-V": {"set_by": "the saddle", "ΔH_kJ_per_mol": 181, "log10_of_the_prefactor_of_exp(−ΔH/RT)_per_s": 11.9}}}, "species": [{"species": "Ti(NHMe)4", "name": "tetrakis(methylamido)titanium", "formula": "C4H16N4Ti", "spin": "singlet", "starts_relaxed": {"by the learned potential": 32, "by DFT, until clearly higher": 3}, "in_PBE0-D3(BJ)": {"bonds_to_the_centre": [{"ligand": "NHMe", "count": 4, "distances_Å": {"Ti–N": 1.896}, "bond_order": 1.02, "relaxed_force_constant_N_per_m": 317, "ligand's_intrinsic_charge_e": -0.34}], "angles_degrees": {"N–Ti–N": [107, 108, 109, 110, 113]}, "centre's_charge_e": {"intrinsic": 1.37, "Bader": 2.15}, "dipole_moment_D": 0.37, "highest_filled_level_eV": -6.12, "orbital_gap_eV": 5.61, "zero_point_energy_kJ_per_mol": 562.1, "entropy_at_298_K_J_per_mol_K": 524, "strongest_harmonic_infrared_bands_[cm⁻¹,km/mol]": [[624, 185], [657, 366], [1118, 183], [1132, 166], [2991, 448]], "atoms_Å": "Ti 0.000 0.000 0.000; C 1.235 -2.125 1.744; N 1.121 -0.745 1.336; H 0.960 -2.277 2.796; H 0.567 -2.744 1.142; H 2.250 -2.518 1.610; H 1.676 -0.130 1.915; C -2.482 -1.217 1.135; N -1.621 -0.995 -0.004; H -2.016 -0.811 2.038; H -2.657 -2.282 1.325; H -3.460 -0.731 1.031; H -1.981 -1.430 -0.842; C 0.259 0.392 -2.893; N 0.850 -0.135 -1.684; H 0.062 -0.387 -3.640; H 0.883 1.160 -3.367; H -0.703 0.863 -2.664; H 1.747 -0.570 -1.841; C -1.182 2.469 1.308; N -0.243 1.840 0.411; H -1.767 1.709 1.831; H -1.896 3.117 0.787; H -0.684 3.073 2.077; H 0.306 2.518 -0.100"}}, {"species": "TiH(NHMe)3", "name": "hydridotris(methylamido)titanium", "formula": "C3H13N3Ti", "spin": "singlet", "starts_relaxed": {"by the learned potential": 32, "by DFT, until clearly higher": 3}, "in_PBE0-D3(BJ)": {"bonds_to_the_centre": [{"ligand": "H", "count": 1, "distances_Å": {"Ti–H": 1.725}, "bond_order": 0.79, "relaxed_force_constant_N_per_m": 154, "ligand's_intrinsic_charge_e": -0.36}, {"ligand": "NHMe", "count": 3, "distances_Å": {"Ti–N": 1.877}, "bond_order": 1.07, "relaxed_force_constant_N_per_m": 323, "ligand's_intrinsic_charge_e": -0.3}], "angles_degrees": {"H–Ti–N": [106], "N–Ti–N": [112, 113]}, "centre's_charge_e": {"intrinsic": 1.26, "Bader": 2.06}, "dipole_moment_D": 2.05, "highest_filled_level_eV": -6.74, "orbital_gap_eV": 6.11, "zero_point_energy_kJ_per_mol": 437.8, "entropy_at_298_K_J_per_mol_K": 457, "strongest_harmonic_infrared_bands_[cm⁻¹,km/mol]": [[662, 178], [699, 196], [1150, 262], [1673, 365], [3005, 269]], "atoms_Å": "Ti 0.000 0.000 0.000; H -1.107 0.106 1.318; C 0.697 -2.905 -0.716; N -0.161 -1.745 -0.671; H 0.834 -3.277 -1.737; H 0.313 -3.731 -0.107; H 1.685 -2.644 -0.333; H -1.091 -1.953 -1.024; C -1.137 1.281 -2.557; N -0.551 1.297 -1.237; H -0.545 1.857 -3.277; H -1.182 0.255 -2.925; H -2.156 1.684 -2.564; H -0.494 2.240 -0.864; C 2.258 -0.504 1.740; N 1.697 0.360 0.724; H 2.444 0.025 2.681; H 3.197 -0.972 1.420; H 1.557 -1.313 1.971; H 2.294 1.144 0.503"}}, {"species": "HN=CH2", "name": "methanimine", "formula": "CH3N", "smiles": "C=N", "spin": "singlet"}], "run_times": ["search over shapes, conformers and spins, with the learned potential OrbMol-v2, 3 runs (5 to 25 atoms): 16 to 184 s each on 4 vCPUs (AMD EPYC).", "PBE0-D3(BJ) relaxations and vibrations, in the DFT code, 2 runs (20 to 25 atoms): 298 to 692 s each on 8 vCPUs (AMD EPYC).", "single points in four functionals, with PBE0's charges and bond orders, in the DFT code, 4 runs (20 to 25 atoms): 119 to 212 s each on 8 vCPUs (AMD EPYC).", "PBE0-D3(BJ) relaxations and vibrations, in the DFT code (5 atoms): 31 s on 4 vCPUs (AMD EPYC).", "single points in four functionals, with PBE0's charges and bond orders, in the DFT code (5 atoms): 21 s on 4 vCPUs (AMD EPYC).", "CCSD(T) in a triple-zeta basis, and MP2 in a quadruple-zeta one, in the DFT code, 3 runs (25 atoms): 29 to 32 s each on one H200.", "CCSD(T) in a triple-zeta basis, and MP2 in a quadruple-zeta one, in the DFT code (20 atoms): 570 s on 16 vCPUs (AMD EPYC).", "CCSD(T) in a triple-zeta basis, and MP2 in a quadruple-zeta one, in the DFT code (5 atoms): 10 s on 4 vCPUs (AMD EPYC).", "search for the saddle point, with the learned potential OrbMol-v2 (25 atoms): 1,270 s on 4 vCPUs (AMD EPYC).", "PBE0-D3(BJ) saddle search and vibrations, in the DFT code (25 atoms): 1,005 s on 8 vCPUs (AMD EPYC).", "ωB97M-V saddle search, relaxations and vibrations, in the DFT code (25 atoms): 487 s on 16 vCPUs (AMD EPYC)."]}